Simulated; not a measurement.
{"series": "Guests put into the same voids of amorphous Ni₅₅W₄₅, in which only the guest changes", "guest": "La", "host": "amorphous Ni₅₅W₄₅", "what": "One extra La atom, put in turn into each cell's roomiest void and the roomiest that lies 4.5 Å or more from that, and the lowest way that was found out of the place in which it comes to rest. That can be the site of a host atom, which it has pushed away. These are single hops, often uphill or with neighbours moving too, and not a path across the film.", "method": "Plane-wave PAW DFT in our DFT code, in neutral cells at the host's own lattice, with a Gaussian smearing of 0.1 eV and no vibrational terms. r²SCAN relaxed the atoms to about 0.025 eV/Å, and ran climbing-image elastic bands to 0.06, at the one k-point (¼, ¼, ¼) and without the program's default test that a top has only one unstable direction. Its energies are single points with a search for lower electronic states, on a shifted 2×2×2 mesh, with a smooth cutoff centred on 510 eV, and are extrapolated to no smearing. PBEsol and RPBE have the same structures, scaled to the host's volume in that functional, with no relaxation or search of their own, so a very low barrier can come out negative. They start from r²SCAN's state, or for a foreign guest from V to Ni afresh, with a moment on it.", "search": "The learned potential PET-MAD-S 1.6 let the guest fall, up to six times, to any lower state that it found within 2 Å or behind a barrier under 0.3 eV. It then pulled it in up to 16 directions until it rested in a well 2 Å or more away, and relaxed up to six of those paths. r²SCAN ran up to four of the lowest. From r²SCAN's start, another learned potential then made bands to up to 32 points around the guest, and r²SCAN ran up to three of the lowest. Where r²SCAN met a lower start, both searches proposed again from there, for up to six rounds in all. r²SCAN's lowest band from the last start that moves the guest 1.8 Å or more is given, with any that ends in a well preferred.", "definitions": "The solution energy is the cell's with the guest, less the host's and that of an atom of the guest's element. Where the host relaxed to a lower state once the guest was taken out, that state is the reference (host_settled_by_eV). The barrier is the path's top over its start, and the top over the element is the sum of those two. Any settling of the glass along the path counts in its top and end. An element's reference is its crystal, relaxed in each functional: double hexagonal close-packed La. A rate is (kT/h) exp(−barrier/kT), with that prefactor assumed, for a guest that is already at the start. It ignores the hop back, and so is no rate of diffusion. Neighbours lie within 0.45 Å of the sum of the two covalent radii. Charges and volumes are Bader's, and are null where the program warned of unstable basins at or beside the guest, and for Be, whose charges proved erratic. Moments are Hirshfeld's, and in a host that is otherwise no magnet a small one on the cell alone may be an artefact. atoms_near lists those within 3.6 Å of the guest, by their x, y and z from it in Å. band is at the one k-point, and gives each image's distance of the guest from its start in Å, and its energy in eV. Of the other bands, an unfinished one was usually stopped as too high, so its top is no saddle, and one to no well ends under 0.05 eV below its top. band's_warnings are the program's own codes. estimated_change_at_a_relaxed_volume_eV comes from the pressures and the bulk modulus, and isn't included in any value.", "lab_check": "This missed its check. In 16 scored cases in glasses of metals alone, the main method's mean barrier was on average 48% from the measured activation energy of diffusion (Hahn et al., 1987; Dörner and Mehrer, 1991; Sharma et al., 1994; Faupel et al., 2003; Rigoni et al., 2024), and too low in all, where our mark was 20%. So these single hops' barriers and rates shouldn't be taken for those of long-range diffusion. Changes between guests in one glass were off by a mean of 0.18 eV, or 65% of their measured size, and 8 of the 8 over 0.3 eV had the right sign. Ag's mean barrier in CuZr was 32% over a doubtful measurement that we had set aside beforehand. No solution energy was checked.", "known_errors": "Sites differ, so in nitrides and carbides a case's mean solution energy has a standard error of about 0.24 eV (34% of its typical size), and its mean barrier one of 0.23 eV (18%). In other hosts those are 0.16 eV (26%) and 0.18 eV (16%). A missed path leaves a barrier too high, and a missed site leaves a solution energy too high and usually its barrier too low. A settling of the glass that no run exposed counts as binding, and leaves a solution energy too low. The later rounds of the search lowered the first round's top by over 0.1 eV in 161 of 791 voids. In 5% of hops the motion across the top is chiefly the host's, so the barrier of the guest's own step may differ. In 15 cases, a search twice as hard from another seed moved 90 solution energies by a mean of 0.24 eV (31% of their mean size): 22 down and 14 up by over 0.1 eV, and at worst by 2.0. It moved 88 barriers by a mean of 0.29 eV (22% of their mean size): 22 down and 24 up by over 0.1 eV, and at worst by 2.5. It moved those 15 cases' mean barriers by a mean of 0.16 eV (12% of their mean size). Going from the one k-point to the mesh moved 1309 barriers of voids and vacancies by a mean of 0.05 eV (5% of their mean size), and a 3×3×3 mesh then moved 16 voids' barriers by a mean of 0.02 eV (1% of their mean size). VASP's r²SCAN, on the same structures, differed from 23 barriers by a mean of 0.005 eV (0.5% of their mean size). The test of a top's order left 13 voids' barriers unchanged, 12 of them in metallic glasses. Three more, in trial cells of nitrides, gave no comparison, as the repeat found a lower start. No larger cell was tried.", "the_host": {"cells": "3 periodic cells with no surface, chosen from four or five for a low energy and no strong Bragg peak, though so small a cell can be partly ordered or demixed. Learned potentials quenched them from the melt (NEP89, under 1 GPa, at about 2 and 30 K/ps; PET-MAD-S 1.6 at about 60 K/ps). The learned PET-MAD-S 1.6 annealed each briefly and kept whichever of 520 or more local disturbances, swaps of unlike atoms among them, lowered it, and r²SCAN relaxed it to about zero stress. Such a glass can still settle further, and a deposited film can be more porous, less pure or crystalline.", "atoms_in_a_cell": {"Ni": 55, "W": 45}, "in_r²SCAN_without_spin": {"density_g_cm3": 14.75, "one_cell's_rough_bulk_modulus_GPa": 280, "states_at_the_Fermi_level_per_eV_and_atom": 0.85, "mean_Bader_charges_e": {"Ni": -0.38, "W": 0.46}}}, "over_the_voids": {"solution_energy_eV": {"count": 6, "mean": {"r²SCAN": 2.14, "PBEsol": 1.89, "RPBE": 1.95}, "r²SCAN's_range": [1.46, 2.87], "r²SCAN's_standard_error": 0.2, "methods'_agreement_beyond_0.05_eV": {"on_each_member's_sign": {"agree": 6, "disagree": 0}, "on_each_pair's_order": {"agree": 12, "disagree": 1, "too_close_to_tell": 2}}}, "barrier_eV": {"count": 6, "mean": {"r²SCAN": 2.41, "PBEsol": 2.46, "RPBE": 2.17}, "r²SCAN's_range": [1.59, 3.45], "r²SCAN's_standard_error": 0.26, "methods'_agreement_beyond_0.05_eV": {"on_each_member's_sign": {"agree": 6, "disagree": 0}, "on_each_pair's_order": {"agree": 14, "disagree": 0, "too_close_to_tell": 1}}}, "top_over_the_element_eV": {"count": 6, "mean": {"r²SCAN": 4.56, "PBEsol": 4.36, "RPBE": 4.12}, "r²SCAN's_range": [3.86, 5.7], "r²SCAN's_standard_error": 0.33, "methods'_agreement_beyond_0.05_eV": {"on_each_member's_sign": {"agree": 6, "disagree": 0}, "on_each_pair's_order": {"agree": 12, "disagree": 0, "too_close_to_tell": 3}}}}, "voids": [{"cell": 1, "took_the_site_of_a_host_atom": "Ni", "barrier_eV": {"PBEsol": 2.05, "RPBE": 1.78}, "end_over_start_eV": {"PBEsol": 0.67, "RPBE": 0.56}, "log10_of_the_hop's_rate_per_s": {"100 °C": {"r²SCAN": -13.9, "PBEsol": -14.8, "RPBE": -11.2, "spread": 3.6}, "400 °C": {"r²SCAN": -1.7, "PBEsol": -2.2, "RPBE": -0.2, "spread": 2.0}}, "in_r²SCAN": {"start's_distance_from_the_void_Å": 1.3, "at_the_start": {"neighbours": {"Ni": {"count": 10, "shortest_Å": 2.4, "mean_Å": 3.03}, "W": {"count": 9, "shortest_Å": 2.7, "mean_Å": 3.29}}, "charge_e": 0.85, "volume_Å³": 17.5, "moment_μB": 0.0}, "host_atoms_displaced_over_1_Å_at_the_start": {"Ni": 2}, "rise_in_the_cell's_pressure_on_insertion_GPa": 5.51, "estimated_change_at_a_relaxed_volume_eV": {"solution_energy": -0.45, "barrier": -0.16}, "at_the_top": {"neighbours": {"Ni": {"count": 11, "shortest_Å": 2.31, "mean_Å": 2.95}, "W": {"count": 6, "shortest_Å": 2.74, "mean_Å": 3.17}}, "charge_e": 0.78, "volume_Å³": 17.0, "moment_μB": 0.0}, "moving_most_across_the_top": "the guest", "at_the_end": {"neighbours": {"Ni": {"count": 12, "shortest_Å": 2.47, "mean_Å": 2.93}, "W": {"count": 7, "shortest_Å": 2.76, "mean_Å": 3.44}}, "charge_e": 0.97, "volume_Å³": 17.2, "moment_μB": 0.0}, "jump_Å": 2.57, "neighbours_left_behind": 9, "other_atoms_that_moved_over_1_Å": ["Ni 2.1", "W 1.7", "Ni 1.6", "W 1.4", "W 1.4", "Ni 1.2", "Ni 1.1", "Ni 1.0"], "band": [[0.0, 0.0], [0.3, 0.41], [0.8, 1.19], [1.3, 1.45], [1.6, 1.49], [1.9, 1.88], [2.4, 1.99], [2.6, 1.82], [2.6, 1.14], [2.6, 0.61], [2.6, 0.52]], "other_bands'_tops_eV": ["2.24 (unfinished)", "2.34 (unfinished)"], "moved_with_spin": false, "rise_in_the_cell's_pressure_from_start_to_top_GPa": 0.9}}, {"cell": 1, "solution_energy_eV": {"PBEsol": 2.04, "RPBE": 1.98}, "barrier_eV": {"r²SCAN": 3.45, "PBEsol": 3.53, "RPBE": 3.28}, "top_over_the_element_eV": {"r²SCAN": 5.7, "PBEsol": 5.58, "RPBE": 5.26}, "end_over_start_eV": {"r²SCAN": 3.4, "PBEsol": 3.46, "RPBE": 3.28}, "log10_of_the_hop's_rate_per_s": {"100 °C": {"r²SCAN": -33.7, "PBEsol": -34.8, "RPBE": -31.4, "spread": 3.4}, "400 °C": {"r²SCAN": -12.7, "PBEsol": -13.3, "RPBE": -11.4, "spread": 1.9}}, "in_r²SCAN": {"start's_distance_from_the_void_Å": 1.3, "at_the_start": {"neighbours": {"Ni": {"count": 8, "shortest_Å": 2.67, "mean_Å": 3.09}, "W": {"count": 12, "shortest_Å": 2.84, "mean_Å": 3.37}}, "charge_e": 1.11, "volume_Å³": 18.4, "moment_μB": 0.0, "atoms_near": "Ni 2.38 -0.30 -1.18; W -2.50 -1.25 -0.55; W 1.21 2.09 -1.51; W 1.27 -2.56 0.35; Ni 0.43 -1.01 2.74; W -2.14 1.58 1.29; Ni 2.56 1.53 0.54; Ni -1.24 -2.53 1.26; Ni -2.43 0.87 -1.75; Ni 2.70 -0.77 1.43; Ni -0.65 -2.91 -1.21; W 0.34 3.12 0.99; W -2.05 -0.63 2.65; Ni -0.38 1.40 3.20; W -1.31 3.07 -1.15"}, "host_atoms_displaced_over_1_Å_at_the_start": {"Ni": 4, "W": 3}, "rise_in_the_cell's_pressure_on_insertion_GPa": 6.73, "estimated_change_at_a_relaxed_volume_eV": {"solution_energy": -0.66, "barrier": -0.22}, "at_the_top": {"neighbours": {"Ni": {"count": 8, "shortest_Å": 2.4, "mean_Å": 2.88}, "W": {"count": 9, "shortest_Å": 2.92, "mean_Å": 3.32}}, "charge_e": 1.0, "volume_Å³": 17.8, "moment_μB": 0.0, "cell's_moment_μB": 0.9, "atoms_near": "Ni 2.22 -0.87 -0.27; Ni -0.61 -1.50 1.94; Ni -1.03 1.58 1.84; Ni 1.69 1.74 -1.10; W -0.69 0.38 -2.81; W 0.60 -2.44 -1.62; Ni -1.90 -2.43 -0.20; Ni 1.06 -0.01 2.91; W -2.84 -0.48 1.21; W -2.67 1.61 -0.36; W -0.41 3.10 -0.49; Ni 1.75 -0.22 -2.76; Ni 3.02 1.07 0.86; W 0.24 -3.29 0.74; W 1.20 2.59 1.88"}, "moving_most_across_the_top": "W, 2.9 Å from the guest", "at_the_end": {"neighbours": {"Ni": {"count": 8, "shortest_Å": 2.38, "mean_Å": 2.85}, "W": {"count": 10, "shortest_Å": 2.96, "mean_Å": 3.38}}, "charge_e": 1.04, "volume_Å³": 17.6, "moment_μB": 0.0, "cell's_moment_μB": 1.0}, "jump_Å": 1.91, "neighbours_left_behind": 7, "other_atoms_that_moved_over_1_Å": ["W 2.0", "Ni 1.8", "W 1.5", "W 1.4", "W 1.2", "Ni 1.1"], "band": [[0.0, 0.0], [0.1, 0.19], [0.5, 1.85], [0.8, 2.47], [0.9, 1.99], [0.9, 2.35], [0.9, 2.55], [1.0, 3.15], [1.3, 3.33], [1.7, 3.4], [1.9, 3.33]], "other_bands'_tops_eV": ["3.95", "4.61 (unfinished)"], "moved_with_spin": false, "rise_in_the_cell's_pressure_from_start_to_top_GPa": 1.05}}, {"cell": 2, "took_the_site_of_a_host_atom": "Ni", "solution_energy_eV": {"r²SCAN": 2.27, "PBEsol": 1.89, "RPBE": 2.01}, "barrier_eV": {"r²SCAN": 1.59, "PBEsol": 1.79, "RPBE": 1.34}, "top_over_the_element_eV": {"r²SCAN": 3.86, "PBEsol": 3.67, "RPBE": 3.35}, "end_over_start_eV": {"r²SCAN": 1.26, "PBEsol": 1.4, "RPBE": 1.05}, "log10_of_the_hop's_rate_per_s": {"100 °C": {"r²SCAN": -8.6, "PBEsol": -11.2, "RPBE": -5.2, "spread": 6.0}, "400 °C": {"r²SCAN": 1.2, "PBEsol": -0.2, "RPBE": 3.1, "spread": 3.3}}, "in_r²SCAN": {"start's_distance_from_the_void_Å": 1.2, "at_the_start": {"neighbours": {"Ni": {"count": 6, "shortest_Å": 2.53, "mean_Å": 2.76}, "W": {"count": 10, "shortest_Å": 2.76, "mean_Å": 3.17}}, "charge_e": 0.84, "volume_Å³": 17.1, "moment_μB": 0.0, "atoms_near": "Ni -1.93 0.20 1.63; Ni 0.36 -2.54 0.85; W 0.35 1.63 2.20; Ni -1.94 -1.96 -0.19; W 2.47 -1.21 0.29; Ni -1.01 1.90 -1.76; Ni -2.65 0.31 -0.78; W 1.32 0.53 -2.45; W -1.20 -0.60 -2.62; Ni 2.58 1.47 0.23; W 0.16 -2.74 -1.63; W -1.81 2.62 0.52; W 0.86 3.13 -0.23; W 0.78 -1.10 3.04"}, "host_atoms_displaced_over_1_Å_at_the_start": {"Ni": 1}, "rise_in_the_cell's_pressure_on_insertion_GPa": 5.18, "estimated_change_at_a_relaxed_volume_eV": {"solution_energy": -0.4, "barrier": -0.35}, "at_the_top": {"neighbours": {"Ni": {"count": 9, "shortest_Å": 2.7, "mean_Å": 2.95}, "W": {"count": 9, "shortest_Å": 2.79, "mean_Å": 3.42}}, "charge_e": 1.07, "volume_Å³": 18.3, "moment_μB": 0.0}, "moving_most_across_the_top": "Ni, 3.0 Å from the guest", "at_the_end": {"neighbours": {"Ni": {"count": 9, "shortest_Å": 2.51, "mean_Å": 2.78}, "W": {"count": 8, "shortest_Å": 2.91, "mean_Å": 3.37}}, "charge_e": 1.02, "volume_Å³": 17.2, "moment_μB": 0.0}, "jump_Å": 2.23, "neighbours_left_behind": 7, "other_atoms_that_moved_over_1_Å": ["W 2.6", "Ni 1.9", "W 1.3"], "band": [[0.0, 0.0], [0.1, 0.11], [0.3, 0.4], [0.6, 0.93], [0.9, 1.53], [1.1, 1.57], [1.3, 1.39], [1.6, 1.44], [1.8, 1.73], [2.0, 1.55], [2.2, 1.36]], "other_bands'_tops_eV": ["2.08 (unfinished)"], "moved_with_spin": false, "rise_in_the_cell's_pressure_from_start_to_top_GPa": 1.93}}, {"cell": 2, "took_the_site_of_a_host_atom": "Ni", "solution_energy_eV": {"r²SCAN": 1.46, "PBEsol": 1.16, "RPBE": 1.3}, "barrier_eV": {"r²SCAN": 2.72, "PBEsol": 2.65, "RPBE": 2.58}, "top_over_the_element_eV": {"r²SCAN": 4.17, "PBEsol": 3.81, "RPBE": 3.88}, "end_over_start_eV": {"r²SCAN": 1.33, "PBEsol": 1.25, "RPBE": 1.26}, "log10_of_the_hop's_rate_per_s": {"100 °C": {"r²SCAN": -23.8, "PBEsol": -22.8, "RPBE": -22.0, "spread": 1.8}, "400 °C": {"r²SCAN": -7.2, "PBEsol": -6.7, "RPBE": -6.2, "spread": 1.0}}, "in_r²SCAN": {"start's_distance_from_the_void_Å": 4.3, "at_the_start": {"neighbours": {"Ni": {"count": 7, "shortest_Å": 2.53, "mean_Å": 2.92}, "W": {"count": 10, "shortest_Å": 2.77, "mean_Å": 3.27}}, "charge_e": 0.92, "volume_Å³": 17.7, "moment_μB": 0.0, "atoms_near": "Ni 0.95 -1.10 -2.07; Ni -2.55 -0.27 -0.22; Ni 2.48 0.51 0.58; Ni 0.82 2.49 0.59; W 1.71 -2.17 0.14; W -1.87 2.28 0.10; W -1.60 0.84 -2.39; Ni 0.25 1.51 2.60; W -0.57 -1.81 2.50; W -2.00 0.62 2.49; W -1.60 -1.98 -2.08; W 0.43 2.53 -2.10; W 1.80 -0.56 2.77; Ni 2.49 1.14 -2.02"}, "host_atoms_displaced_over_1_Å_at_the_start": {"Ni": 4, "W": 2}, "rise_in_the_cell's_pressure_on_insertion_GPa": 5.17, "estimated_change_at_a_relaxed_volume_eV": {"solution_energy": -0.39, "barrier": -0.11}, "at_the_top": {"neighbours": {"Ni": {"count": 7, "shortest_Å": 2.49, "mean_Å": 3.01}, "W": {"count": 10, "shortest_Å": 2.6, "mean_Å": 3.27}}, "charge_e": 0.65, "volume_Å³": 17.8, "moment_μB": 0.0, "atoms_near": "Ni 0.57 1.09 -2.17; Ni 0.98 2.29 -0.22; W -2.23 0.12 1.34; Ni 2.44 0.12 -0.95; W 1.98 -1.09 1.41; W -0.52 -2.47 1.16; Ni -2.36 -0.70 -1.37; W -1.78 1.86 -1.25; W 1.52 -2.51 -1.33; W -0.46 -0.76 3.24; Ni -1.05 2.01 2.54; Ni 0.92 -1.08 -3.19; W 1.45 1.08 3.06"}, "moving_most_across_the_top": "the guest", "at_the_end": {"neighbours": {"Ni": {"count": 7, "shortest_Å": 2.31, "mean_Å": 2.9}, "W": {"count": 9, "shortest_Å": 2.54, "mean_Å": 3.09}}, "charge_e": 0.74, "volume_Å³": 17.0, "moment_μB": 0.0}, "jump_Å": 2.22, "neighbours_left_behind": 8, "other_atoms_that_moved_over_1_Å": ["Ni 2.5", "Ni 2.5"], "band": [[0.0, 0.0], [0.3, 0.2], [0.6, 0.55], [0.8, 1.13], [0.8, 1.53], [0.8, 1.91], [1.0, 2.25], [1.4, 2.68], [1.9, 2.41], [2.2, 1.64], [2.2, 1.27]], "moved_with_spin": false, "rise_in_the_cell's_pressure_from_start_to_top_GPa": 0.68}}, {"cell": 3, "took_the_site_of_a_host_atom": "W", "solution_energy_eV": {"r²SCAN": 2.87, "PBEsol": 2.72, "RPBE": 2.69}, "barrier_eV": {"r²SCAN": 2.55, "PBEsol": 2.56, "RPBE": 2.24}, "top_over_the_element_eV": {"r²SCAN": 5.42, "PBEsol": 5.28, "RPBE": 4.93}, "end_over_start_eV": {"r²SCAN": 0.13, "PBEsol": 0.07, "RPBE": 0.11}, "log10_of_the_hop's_rate_per_s": {"100 °C": {"r²SCAN": -21.6, "PBEsol": -21.7, "RPBE": -17.3, "spread": 4.4}, "400 °C": {"r²SCAN": -6.0, "PBEsol": -6.0, "RPBE": -3.6, "spread": 2.4}}, "in_r²SCAN": {"start's_distance_from_the_void_Å": 1.4, "at_the_start": {"neighbours": {"Ni": {"count": 8, "shortest_Å": 2.4, "mean_Å": 2.92}, "W": {"count": 10, "shortest_Å": 2.8, "mean_Å": 3.29}}, "charge_e": 0.87, "volume_Å³": 17.3, "moment_μB": 0.0}, "host_atoms_displaced_over_1_Å_at_the_start": {"Ni": 2, "W": 2}, "rise_in_the_cell's_pressure_on_insertion_GPa": 6.11, "estimated_change_at_a_relaxed_volume_eV": {"solution_energy": -0.54, "barrier": -0.31}, "at_the_top": {"neighbours": {"Ni": {"count": 8, "shortest_Å": 2.49, "mean_Å": 3.16}, "W": {"count": 11, "shortest_Å": 2.7, "mean_Å": 3.22}}, "charge_e": 1.0, "volume_Å³": 18.1, "moment_μB": 0.0}, "moving_most_across_the_top": "Ni, 2.9 Å from the guest", "at_the_end": {"neighbours": {"Ni": {"count": 6, "shortest_Å": 2.62, "mean_Å": 3.04}, "W": {"count": 11, "shortest_Å": 2.74, "mean_Å": 3.13}}, "charge_e": 0.84, "volume_Å³": 17.5, "moment_μB": 0.0}, "jump_Å": 2.94, "neighbours_left_behind": 9, "other_atoms_that_moved_over_1_Å": ["W 3.1", "W 3.0", "W 2.9"], "band": [[0.0, 0.0], [0.4, 0.3], [1.0, 1.3], [1.2, 2.47], [1.5, 2.65], [1.9, 2.46], [2.3, 1.87], [2.5, 1.6], [2.6, 1.59], [2.8, 0.76], [2.9, 0.08]], "proposed_paths_that_gave_no_band": 1, "moved_with_spin": false, "rise_in_the_cell's_pressure_from_start_to_top_GPa": 1.55}}, {"cell": 3, "took_the_site_of_a_host_atom": "Ni", "solution_energy_eV": {"r²SCAN": 1.75, "PBEsol": 1.64, "RPBE": 1.6}, "barrier_eV": {"r²SCAN": 2.18, "PBEsol": 2.19, "RPBE": 1.79}, "top_over_the_element_eV": {"r²SCAN": 3.93, "PBEsol": 3.84, "RPBE": 3.39}, "end_over_start_eV": {"r²SCAN": 0.06, "PBEsol": -0.04, "RPBE": -0.03}, "log10_of_the_hop's_rate_per_s": {"100 °C": {"r²SCAN": -16.5, "PBEsol": -16.7, "RPBE": -11.3, "spread": 5.4}, "400 °C": {"r²SCAN": -3.2, "PBEsol": -3.3, "RPBE": -0.3, "spread": 3.0}}, "in_r²SCAN": {"start's_distance_from_the_void_Å": 1.5, "at_the_start": {"neighbours": {"Ni": {"count": 9, "shortest_Å": 2.57, "mean_Å": 2.8}, "W": {"count": 8, "shortest_Å": 3.07, "mean_Å": 3.32}}, "charge_e": 1.12, "volume_Å³": 17.3, "moment_μB": 0.0, "atoms_near": "Ni -1.95 1.43 -0.87; Ni 0.06 0.10 2.62; Ni 0.45 1.83 -1.90; Ni 2.24 0.09 1.53; Ni -1.14 -0.20 -2.59; Ni 0.08 -2.09 -1.92; Ni -1.97 1.22 1.67; Ni 1.48 -0.15 -2.53; W -2.38 -1.79 -0.72; W 0.38 3.09 0.25; W 1.03 -2.09 2.09; Ni 0.01 -3.12 0.25; W 2.48 -1.79 -0.68; W -1.97 -1.50 2.04; W 3.12 0.79 -0.74"}, "host_atoms_displaced_over_1_Å_at_the_start": {"Ni": 2}, "rise_in_the_cell's_pressure_on_insertion_GPa": 6.27, "estimated_change_at_a_relaxed_volume_eV": {"solution_energy": -0.57, "barrier": -0.31}, "at_the_top": {"neighbours": {"Ni": {"count": 11, "shortest_Å": 2.6, "mean_Å": 3.02}, "W": {"count": 9, "shortest_Å": 2.99, "mean_Å": 3.49}}, "charge_e": 1.21, "volume_Å³": 18.2, "moment_μB": 0.0, "atoms_near": "Ni 0.03 0.95 -2.42; Ni 1.89 -1.40 1.42; Ni -0.38 -1.27 2.43; Ni -2.68 -0.20 -0.87; Ni -2.42 -0.46 1.49; Ni 2.58 0.89 1.15; Ni 2.15 1.51 -1.39; W -1.43 -2.63 -0.06; W 0.20 3.00 -0.50; Ni 1.12 -1.31 -2.57; W -0.78 1.16 2.84; W 2.94 -0.71 -0.96; Ni -1.79 2.12 -1.64; W -2.51 2.08 0.68; Ni -1.52 -1.65 -2.49"}, "moving_most_across_the_top": "Ni, 5.1 Å from the guest", "at_the_end": {"neighbours": {"Ni": {"count": 11, "shortest_Å": 2.59, "mean_Å": 2.94}, "W": {"count": 8, "shortest_Å": 2.77, "mean_Å": 3.38}}, "charge_e": 1.13, "volume_Å³": 17.5, "moment_μB": 0.0}, "jump_Å": 2.81, "neighbours_left_behind": 8, "other_atoms_that_moved_over_1_Å": ["W 2.8", "Ni 2.4", "W 2.4", "Ni 2.4", "Ni 1.0"], "band": [[0.0, 0.0], [0.4, 0.56], [0.7, 1.32], [1.0, 1.59], [1.2, 1.97], [1.5, 2.04], [1.7, 1.96], [2.0, 1.76], [2.4, 1.05], [2.6, 0.5], [2.8, -0.11]], "other_bands'_tops_eV": ["2.46"], "moved_with_spin": false, "rise_in_the_cell's_pressure_from_start_to_top_GPa": 1.52}}], "run_times": ["a search for paths on the learned potential PET-MAD-S 1.6 (101 atoms): 3,230 s on 16 vCPUs (Intel Xeon).", "r²SCAN relaxations and elastic bands in our DFT code, for a guest in a void, 6 runs (101 atoms): 40 to 119 s each on one H100.", "searches for saddles and their ends with a learned potential, and not DFT, 6 runs (101 atoms): 2 to 6 s each on one shared H100.", "searches for lower electronic states, and single points in r²SCAN, PBEsol and RPBE, in our DFT code, 7 runs (100 to 101 atoms): 49 to 147 s each on one H100.", "r²SCAN relaxation of an element's crystal in our DFT code (4 atoms): 338 s on 8 vCPUs (AMD EPYC).", "PBEsol relaxation of an element's crystal in our DFT code (4 atoms): 19 s on 8 vCPUs (AMD EPYC).", "RPBE relaxation of an element's crystal in our DFT code (4 atoms): 20 s on 8 vCPUs (AMD EPYC).", "searches for lower electronic states, and single points in r²SCAN, PBEsol and RPBE, in our DFT code, 2 runs (100 atoms): 46 to 49 s each on one H200."]}